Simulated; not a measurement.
{"material": "amorphous SiO₂/largely crystalline HfO₂ with an oxide layer of 75% Mg and 25% Ca", "family": "dipole layers between amorphous silica and largely crystalline hafnia", "design": {"dopant": "Mg", "codopant": "Ca", "share": 25}, "added_cations_1e14_per_cm2": {"Ca": 1.81, "Mg": 5.44}, "method": "Learned potentials made this structure. NEP89 quenched the two films, and PET-MAD relaxed them, and then, with every mass set to 25 u, melted the middle of the stack at 5000 K, held it at 3200 K for 4.5 ps, cooled it to 1400 K in 9 ps and then to 100 K, and relaxed it. r²SCAN at 500 eV (PAW, Γ point, dipole correction) then relaxed it for up to 12 steps, towards 0.12 eV/Å. Atoms tagged 0 stayed where the potentials put them, and those tagged 2 moved as one body. The undoped stacks' and crystalline oxides' values were calculated beforehand in the DFT code, with the same PAW files. A threshold shift is the vacuum step of a blank, which is the same stack with a layer of HfO₂, less this stack's.", "check_against_measurements": "This method missed its check: for six elements, differences between mean shifts were 0.32 V off, where 0.25 was allowed and predicting no change gives 0.44. That supports a large change's direction, and not its size. The other quantities are unchecked. No measured shift was compared for Ca.", "limits": "There is no silicon channel, gate metal or fixed charge, and the layer was put at the interface by hand. The potentials have no explicit long-range electrostatics. PET-MAD's energies favour large dipoles more than r²SCAN's do, so it probably exaggerates differences between layers. The slab's free faces can set its gap. The melt's height is fixed by an assumed volume for each oxide, which the added thickness mostly repeats.", "note": "This is one small glass. Its step scatters from glass to glass by 0.6 to 1.2 V, depending on the layer, so only the mean of many is a prediction. A state's shares are as the DFT code divides it among the atoms, and another division would give other shares.", "zero_of_the_shifts": "The blank only adds HfO₂ to HfO₂, which should shift nothing, yet its vacuum step lies 0.26 ± 0.05 V from that of the stack with no layer, for an unknown cause. So the zero of these shifts is unsure by about that much, and those from the blank were mostly more negative than the measured ones.", "threshold_shift_of_all_cells_V": {"mean": -0.391, "standard_error": 0.074, "cells": 128, "mean_from_the_stack_with_no_layer": -0.126}, "r2SCAN": {"vacuum_step_hafnia_less_silica_eV": -1.107, "slab_gap_eV": 3.83, "highest_filled_state_shares": {"Si": 0.0, "O": 0.95, "Hf": 0.03, "Mg": 0.02, "Ca": 0.0}, "lowest_empty_state_shares": {"Si": 0.0, "O": 0.4, "Hf": 0.59, "Mg": 0.0, "Ca": 0.0}, "threshold_shift_V": -0.494, "largest_force_left_eV_per_angstrom": 0.064, "dopants": {"Ca": {"effective_coordination_number": 4.65, "oxygen_bond_angstrom": 2.349, "share_of_its_oxygens_on_Si": 0.6, "share_of_its_oxygens_on_Hf": 0.4}, "Mg": {"effective_coordination_number": 4.08, "oxygen_bond_angstrom": 1.999, "share_of_its_oxygens_on_Si": 0.54, "share_of_its_oxygens_on_Hf": 0.71}}, "Si_O_Si_bridges": 38, "oxygens_on_one_Si": 19, "O_O_bonds": 0}, "structure_from_the_learned_potentials": {"cell_angstrom": [10.5, 10.5, 28.0], "elements": "Si Si Si Si O Si O O O O O O O O Si O Si O O O O Si Si O Si O Si Si O Si O Si O O Si O O Si Si O Si O O O Si O Si O O O O O O O O Si O O O Si O O O O O O Si O O O Si O O O O Hf Hf Hf O O Hf O Hf O Hf O O Hf O O Hf Hf O O Hf Hf O O Hf Hf O O O O Hf O O Hf O Hf O O Hf O O O O O O O Hf O O O O Hf Hf O O O O O Hf Hf O O O O O O O O Hf Hf Mg O O Mg Mg Ca O O O O Mg O Ca O Mg Mg", "tags": "1011010101001010100110011001000000101001000111001101111100101101010111101222222221111221111221211111112211122121212122121112112122111222121222221111111111111111", "positions_angstrom": [[9.233, 5.325, 15.343], [0.029, 0.477, 6.264], [5.785, 2.115, 11.768], [1.887, 0.711, 9.977], [0.359, 4.674, 5.625], [1.74, 3.758, 10.853], [9.82, 3.483, 7.647], [7.097, 1.145, 11.396], [0.684, 6.24, 7.835], [9.078, 6.586, 14.439], [0.181, 1.954, 5.613], [3.672, 9.9, 7.917], [0.08, 7.177, 10.184], [10.15, 7.222, 5.636], [4.56, 3.908, 9.538], [7.643, 7.976, 5.714], [10.412, 5.861, 9.213], [6.54, 6.491, 7.512], [8.519, 3.264, 5.344], [5.82, 10.332, 9.516], [0.144, 8.557, 12.368], [5.299, 6.483, 8.524], [2.772, 0.63, 7.315], [6.508, 3.364, 12.571], [7.023, 10.136, 10.644], [7.267, 3.893, 7.567], [9.726, 9.904, 8.785], [2.637, 7.961, 15.102], [4.418, 3.445, 8.016], [9.18, 8.419, 6.141], [9.658, 9.838, 5.465], [4.358, 3.107, 6.446], [4.987, 6.878, 5.434], [2.139, 1.494, 8.543], [2.566, 1.658, 15.875], [1.559, 10.446, 6.473], [7.844, 4.403, 15.344], [0.732, 6.16, 6.205], [6.57, 6.749, 5.924], [4.885, 7.938, 9.355], [3.713, 6.039, 6.096], [9.44, 8.628, 7.76], [3.912, 6.239, 7.7], [5.223, 2.731, 10.386], [4.413, 9.565, 9.307], [1.42, 9.005, 14.677], [8.556, 4.02, 8.522], [9.779, 0.637, 7.709], [5.846, 6.121, 13.694], [6.54, 9.032, 11.686], [2.232, 6.563, 5.703], [1.604, 2.093, 10.848], [5.412, 5.326, 9.654], [0.246, 4.656, 15.204], [8.413, 3.24, 9.884], [1.045, 7.903, 11.226], [7.074, 5.351, 5.274], [8.817, 5.601, 8.845], [9.753, 10.184, 14.206], [9.993, 3.36, 6.036], [0.566, 4.623, 10.097], [3.238, 10.276, 10.312], [3.708, 4.437, 5.748], [0.646, 10.054, 9.725], [3.584, 1.677, 6.357], [1.917, 4.156, 12.423], [7.146, 3.866, 5.942], [3.096, 4.216, 10.113], [2.56, 7.669, 11.369], [8.481, 9.975, 9.853], [0.63, 9.736, 13.435], [5.812, 2.971, 5.712], [7.617, 5.54, 19.048], [0.629, 6.625, 22.674], [7.632, 6.625, 22.666], [4.132, 0.006, 21.196], [5.881, 2.671, 22.296], [7.632, 0.008, 21.198], [5.882, 4.141, 20.904], [9.384, 6.67, 20.711], [9.381, 2.67, 22.303], [4.719, 1.358, 12.643], [5.731, 6.764, 18.623], [9.36, 5.452, 17.037], [0.602, 9.314, 17.284], [5.883, 6.669, 20.711], [9.382, 4.142, 20.912], [6.006, 1.578, 18.511], [7.45, 7.99, 18.504], [2.773, 2.732, 17.13], [6.051, 4.323, 14.291], [7.632, 5.256, 21.193], [7.628, 3.818, 22.724], [2.207, 8.016, 16.712], [0.632, 5.258, 21.199], [9.226, 1.697, 14.891], [5.586, 3.181, 17.462], [9.459, 8.194, 16.843], [2.134, 4.57, 14.338], [2.255, 1.414, 18.67], [2.354, 6.532, 14.395], [7.072, 8.759, 15.484], [2.378, 1.422, 20.714], [2.38, 9.394, 20.912], [9.41, 1.623, 18.514], [0.507, 5.461, 19.018], [1.778, 0.518, 16.785], [0.63, 0.008, 21.199], [5.883, 1.418, 20.713], [9.284, 6.842, 18.569], [2.378, 6.672, 20.715], [9.849, 2.68, 16.693], [4.132, 5.257, 21.195], [7.738, 0.232, 19.073], [4.133, 6.623, 22.669], [4.157, 8.379, 14.724], [9.381, 9.393, 20.907], [4.132, 3.816, 22.722], [4.148, 7.922, 18.54], [5.882, 9.39, 20.907], [7.666, 9.564, 17.289], [4.108, 0.753, 19.032], [4.107, 5.401, 19.043], [0.631, 1.376, 22.674], [2.302, 5.302, 17.037], [0.617, 4.204, 17.4], [2.381, 2.67, 22.299], [6.069, 0.216, 17.077], [7.63, 9.067, 22.724], [0.628, 9.068, 22.724], [0.686, 2.759, 18.852], [7.353, 1.57, 14.914], [2.485, 6.803, 18.505], [2.38, 7.921, 22.3], [4.132, 9.065, 22.723], [0.632, 3.818, 22.726], [0.675, 0.106, 19.015], [7.632, 1.375, 22.673], [5.734, 5.94, 16.767], [4.131, 1.374, 22.668], [2.382, 4.143, 20.91], [9.381, 1.421, 20.717], [5.882, 7.919, 22.296], [9.38, 7.919, 22.297], [7.301, 4.261, 17.461], [9.389, 0.178, 17.001], [9.485, 2.607, 13.252], [2.906, 1.404, 13.263], [8.861, 8.406, 14.775], [5.691, 0.101, 14.739], [1.543, 0.24, 12.657], [7.817, 2.723, 18.578], [0.664, 7.952, 18.747], [3.717, 0.955, 15.08], [8.454, 2.734, 11.683], [1.753, 2.473, 14.727], [4.84, 7.571, 12.109], [4.105, 4.147, 14.877], [5.743, 7.306, 15.289], [4.13, 4.384, 17.094]]}, "structure_after_r2SCAN": {"cell_angstrom": [10.5, 10.5, 28.0], "elements": "Si Si Si Si O Si O O O O O O O O Si O Si O O O O Si Si O Si O Si Si O Si O Si O O Si O O Si Si O Si O O O Si O Si O O O O O O O O Si O O O Si O O O O O O Si O O O Si O O O O Hf Hf Hf O O Hf O Hf O Hf O O Hf O O Hf Hf O O Hf Hf O O Hf Hf O O O O Hf O O Hf O Hf O O Hf O O O O O O O Hf O O O O Hf Hf O O O O O Hf Hf O O O O O O O O Hf Hf Mg O O Mg Mg Ca O O O O Mg O Ca O Mg Mg", "tags": "1011010101001010100110011001000000101001000111001101111100101101010111101222222221111221111221211111112211122121212122121112112122111222121222221111111111111111", "positions_angstrom": [[9.183, 5.149, 15.06], [0.029, 0.477, 6.264], [5.782, 2.062, 11.681], [1.89, 0.664, 9.981], [0.359, 4.674, 5.625], [1.758, 3.737, 10.78], [9.82, 3.483, 7.647], [7.101, 1.106, 11.343], [0.684, 6.24, 7.835], [9.002, 6.371, 14.106], [0.181, 1.954, 5.613], [3.672, 9.9, 7.917], [0.113, 7.05, 10.184], [10.15, 7.222, 5.636], [4.586, 3.912, 9.522], [7.643, 7.976, 5.714], [10.418, 5.786, 9.175], [6.54, 6.491, 7.512], [8.519, 3.264, 5.344], [5.833, 10.298, 9.494], [0.192, 8.299, 12.357], [5.299, 6.483, 8.524], [2.772, 0.63, 7.315], [6.48, 3.285, 12.52], [7.034, 10.101, 10.62], [7.267, 3.893, 7.567], [9.726, 9.904, 8.785], [2.638, 7.901, 14.848], [4.418, 3.445, 8.016], [9.18, 8.419, 6.141], [9.658, 9.838, 5.465], [4.358, 3.107, 6.446], [4.987, 6.878, 5.434], [2.139, 1.494, 8.543], [2.511, 1.527, 15.568], [1.559, 10.446, 6.473], [7.823, 4.209, 15.112], [0.732, 6.16, 6.205], [6.57, 6.749, 5.924], [4.891, 7.927, 9.35], [3.713, 6.039, 6.096], [9.44, 8.628, 7.76], [3.912, 6.239, 7.7], [5.274, 2.714, 10.299], [4.415, 9.554, 9.298], [1.423, 8.998, 14.542], [8.556, 4.02, 8.522], [9.779, 0.637, 7.709], [5.802, 6.02, 13.446], [6.575, 8.997, 11.674], [2.232, 6.563, 5.703], [1.736, 2.066, 10.883], [5.428, 5.334, 9.658], [0.185, 4.49, 14.951], [8.4, 3.231, 9.866], [1.116, 7.648, 11.242], [7.074, 5.351, 5.274], [8.817, 5.601, 8.845], [9.71, 10.048, 13.927], [9.993, 3.36, 6.036], [0.576, 4.501, 9.958], [3.245, 10.226, 10.295], [3.708, 4.437, 5.748], [0.635, 10.074, 9.678], [3.584, 1.677, 6.357], [1.83, 4.235, 12.306], [7.146, 3.866, 5.942], [3.133, 4.228, 10.109], [2.641, 7.508, 11.281], [8.488, 9.942, 9.847], [0.618, 9.621, 13.249], [5.812, 2.971, 5.712], [7.555, 5.315, 18.698], [0.575, 6.392, 22.318], [7.578, 6.392, 22.311], [4.078, -0.227, 20.84], [5.827, 2.438, 21.941], [7.577, -0.225, 20.842], [5.827, 3.908, 20.548], [9.329, 6.437, 20.355], [9.326, 2.437, 21.948], [4.666, 1.268, 12.441], [5.716, 6.508, 18.268], [9.331, 5.312, 16.74], [0.564, 9.138, 16.912], [5.828, 6.436, 20.355], [9.328, 3.909, 20.557], [5.937, 1.336, 18.151], [7.394, 7.763, 18.088], [2.73, 2.57, 16.853], [5.975, 4.288, 14.197], [7.578, 5.023, 20.838], [7.573, 3.585, 22.368], [2.25, 7.883, 16.453], [0.578, 5.025, 20.844], [9.19, 1.515, 14.684], [5.577, 2.959, 17.078], [9.426, 8.034, 16.481], [2.094, 4.544, 14.219], [2.189, 1.216, 18.336], [2.275, 6.513, 14.12], [7.048, 8.6, 15.1], [2.324, 1.189, 20.358], [2.326, 9.161, 20.557], [9.346, 1.413, 18.214], [0.488, 5.256, 18.692], [1.657, 0.415, 16.447], [0.575, -0.225, 20.844], [5.829, 1.186, 20.358], [9.243, 6.69, 18.225], [2.323, 6.44, 20.36], [9.714, 2.562, 16.462], [4.077, 5.024, 20.839], [7.688, -0.014, 18.711], [4.079, 6.39, 22.314], [4.145, 8.294, 14.433], [9.326, 9.16, 20.552], [4.078, 3.583, 22.366], [4.138, 7.677, 18.243], [5.828, 9.158, 20.551], [7.636, 9.375, 16.901], [4.047, 0.544, 18.674], [4.056, 5.153, 18.666], [0.576, 1.143, 22.319], [2.236, 5.127, 16.634], [0.565, 4.006, 17.117], [2.327, 2.437, 21.944], [6.002, -0.022, 16.73], [7.576, 8.834, 22.368], [0.574, 8.835, 22.369], [0.631, 2.55, 18.556], [7.339, 1.329, 14.658], [2.45, 6.608, 18.166], [2.326, 7.688, 21.945], [4.078, 8.832, 22.368], [0.577, 3.586, 22.371], [0.622, -0.115, 18.667], [7.577, 1.143, 22.317], [5.695, 5.72, 16.367], [4.076, 1.141, 22.313], [2.327, 3.91, 20.555], [9.326, 1.188, 20.361], [5.827, 7.686, 21.941], [9.326, 7.687, 21.941], [7.331, 3.982, 17.172], [9.345, 0.027, 16.644], [9.531, 2.49, 13.102], [2.816, 1.35, 12.961], [8.783, 8.215, 14.317], [5.627, -0.057, 14.382], [1.519, 0.055, 12.375], [7.736, 2.478, 18.343], [0.613, 7.742, 18.375], [3.649, 0.797, 14.79], [8.402, 2.722, 11.647], [1.719, 2.382, 14.448], [4.89, 7.445, 11.913], [4.033, 4.038, 14.666], [5.698, 7.206, 15.009], [4.085, 4.162, 16.806]]}, "run_times": ["melt and quench of 2 cells with the learned potential PET-MAD, 64 runs (160 atoms): 2,763 to 6,867 s each on 4 vCPUs (AMD EPYC).", "r²SCAN relaxation, 128 runs (160 atoms): 96 to 1,149 s each on 16 vCPUs (AMD EPYC, Intel Xeon).", "HSE06 single point, 4 runs (160 atoms): 396 to 776 s each on 16 vCPUs (AMD EPYC, Intel Xeon)."]}